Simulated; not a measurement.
{"formula": "MnAs2O7", "space_group": "P2_1", "property": "band gap", "method": {"name": "HSE06, without phonons or spin–orbit coupling", "program": "dft", "known_error": "In our tests on 44 magnetic insulators of 3d metals, HSE06 missed the measured gap, mostly an edge of absorption, by 0.7 eV on average, and was usually too wide."}, "notes": ["Whether the gap is direct is judged in the zone of the magnetic cell, which is twice as large as the crystal's primitive cell and folds its bands.", "Excitations within a partly filled d shell can absorb light far below this gap.", "The remaining notes are on the crystal's structure and ground state.", "r²SCAN+U can choose the wrong magnetic order, or give one to a crystal that really has none."], "caution": "The crystal's structure or ground state is in some doubt; see the notes after the results.", "structure": {"cell": {"a": 4.855, "b": 7.86, "c": 7.156, "beta": 105.8}, "sites": [["Mn", "2a", 0.2235, 0, 0.2321], ["As", "2a", 0.2201, 0.7341, 0.5991], ["As", "2a", 0.3948, 0.3258, 0.0047], ["O", "2a", 0.0748, 0.1928, 0.3297], ["O", "2a", 0.1013, 0.8433, 0.393], ["O", "2a", 0.133, 0.4687, 0.9559], ["O", "2a", 0.3061, 0.1219, 0.028], ["O", "2a", 0.3949, 0.8119, 0.1461], ["O", "2a", 0.4126, 0.886, 0.7607], ["O", "2a", 0.4189, 0.5601, 0.5899]], "relaxed_in": "r²SCAN+U (U = 1.7 eV on Mn)", "starting_structure": "a guess, made by putting other elements into another crystal's structure, and relaxing or resizing it with learned potentials"}, "values": {"band_gap_eV": 3.23, "gap_type": "indirect, but nearly direct", "least_direct_gap_eV": 3.26, "sizes_of_the_largest_moments_within_atomic_spheres_μB": {"Mn": 2.62}}, "ground_state": {"method": "r²SCAN+U", "program": "dft", "energy_above_hull_meV_per_atom": 15, "band_gap_eV": 2.03, "magnetic_order": "antiferromagnetic"}, "notes_on_the_results": {"notes": ["The remaining notes are on the crystal's structure and ground state.", "The crystal lies 15 meV per atom above another structure of this formula, one from our own calculations in space group P-1."]}, "run_times": {"this_property": ["HSE06 single point with band energies (40 atoms, 20 k-points, bands at 8 k-points, spin-polarised): 3.4 min on 32 vCPUs (AMD EPYC)."]}}